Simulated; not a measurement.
{"formula": "Sr2Ni(PO4)2", "space_group": "P2_1/c", "property": "effective masses", "method": {"name": "r²SCAN+U without spin–orbit coupling or phonons, as the bare bands' conductivity masses, averaged over each edge's carriers at 300 K", "program": "The DFT code and BoltzTraP2 26.3.1"}, "notes": ["A carrier's mass is the harmonic mean over directions.", "The distance to the next band is the least at one k-point, among the states within 0.1 eV of the edge.", "A density-of-states mass is that of one band with both spins which would hold as many carriers.", "The moments are held in their order, which a real crystal may have lost at 300 K. Another order, even of nearly the same energy, can halve or double a heavy mass.", "Values are capped at 50 mₑ. A heavier mass is only rough, and the interpolation's noise can make it far too light.", "These masses can depend strongly on the U, and with the same U two codes differed by a quarter in one of our tests. Real carriers in such a crystal may hop as small polarons, which are left out.", "The remaining notes are on the crystal's structure and ground state.", "In our tests on oxides of divalent Mn or Ni, the gap in r²SCAN with a U was mostly too narrow, by up to 1.8 eV.", "r²SCAN+U can choose the wrong magnetic order, or give one to a crystal that really has none."], "caution": "Some of these results are doubtful; see the notes after them.", "structure": {"cell": {"a": 11.69, "b": 9.978, "c": 9.029, "beta": 97.47}, "sites": [["Sr", "4e", 0.153, 0.1495, 0.6662], ["Sr", "4e", 0.189, 0.727, 0.3382], ["Sr", "4e", 0.494, 0.6155, 0.6957], ["Ni", "2a", 0, 0, 0], ["Ni", "4e", 0.3244, 0.1094, 0.3739], ["P", "4e", 0.043, 0.0678, 0.2889], ["P", "4e", 0.2873, 0.0739, 0.9911], ["P", "4e", 0.374, 0.6011, 0.0625], ["O", "4e", 0.0215, 0.1558, 0.1428], ["O", "4e", 0.0562, 0.5767, 0.7298], ["O", "4e", 0.0633, 0.5824, 0.1308], ["O", "4e", 0.1515, 0.1172, 0.3873], ["O", "4e", 0.1651, 0.0203, 0.9343], ["O", "4e", 0.2948, 0.7073, 0.1155], ["O", "4e", 0.296, 0.1296, 0.1494], ["O", "4e", 0.3152, 0.1882, 0.8846], ["O", "4e", 0.3441, 0.045, 0.6025], ["O", "4e", 0.3572, 0.6019, 0.8883], ["O", "4e", 0.3737, 0.5384, 0.4701], ["O", "4e", 0.4985, 0.6321, 0.1322]], "relaxed_in": "r²SCAN+U (U = 2.4 eV on Ni)", "starting_structure": "a measured one from the Crystallography Open Database"}, "values": {"electron_mass_mₑ": "over 50", "electron_masses_by_direction_mₑ": {"along b": "over 50", "along c": "over 50", "normal to the bc plane": "over 50"}, "electron_density_of_states_mass_mₑ": 15, "effective_density_of_conduction_states_at_300_K_per_cm3": 1.4e+21, "conduction_bottom_at": "Γ", "distance_to_the_next_conduction_band_of_its_spin_eV": 0.0, "distance_to_the_conduction_bottom_of_the_other_spin_eV": 0.24, "hole_mass_mₑ": 8.6, "hole_masses_by_direction_mₑ": {"along b": 4.2, "along c": 9.3, "normal to the bc plane": "over 50"}, "hole_density_of_states_mass_mₑ": 5.5, "effective_density_of_valence_states_at_300_K_per_cm3": 3.2e+20, "valence_top_at": "Γ", "distance_to_the_next_valence_band_of_its_spin_eV": 0.0, "distance_to_the_valence_top_of_the_other_spin_eV": 0.21}, "ground_state": {"method": "r²SCAN+U", "program": "dft", "energy_above_hull_meV_per_atom": 0, "magnetic_order": "ferrimagnetic", "kind_of_order_is_decided_in_this_method": false}, "notes_on_the_results": {"notes": ["Electrons, whose edge lies at Γ: 360 mₑ along b, 400 along c and 6300 normal to the bc plane, with a harmonic mean of 550. Their density-of-states mass, that of one band with both spins which would hold as many carriers as all their valleys do, is 14.6 mₑ. At the edge's own wavevector, the next band of its spin lies 0.02 eV higher. Among the states within 0.1 eV of the edge, that vertical distance falls to zero. The other spin's edge lies about 0.24 eV higher.", "Holes, whose edge lies at Γ: 4.23 mₑ along b, 9.30 along c and 250 normal to the bc plane, with a harmonic mean of 8.62. Their density-of-states mass, that of one band with both spins which would hold as many carriers as all their valleys do, is 5.48 mₑ. At the edge's own wavevector, the next band of its spin lies 0.21 eV lower. Among the states within 0.1 eV of the edge, that vertical distance falls to zero. The other spin's edge lies about 0.21 eV lower.", "The remaining notes are on the crystal's structure and ground state.", "The magnetic order is undecided, since the lowest states are too close to rank with confidence.", "The gap depends on the order: in r²SCAN+U and on the same k-points, another state, with opposed spins and no net moment, has a gap that is 0.06 eV wider."], "on_the_method": {"known_error": "We have no test on magnets or on bands as narrow as its electrons' and holes', whose masses depend strongly on the functional and the U, and whose real carriers often hop as small polarons."}}, "run_times": {"this_property": ["r²SCAN+U single point with band energies, 8 runs (78 atoms, 40 k-points, spin-polarised): from 2.1 min (bands at 1 k-point) to 11 min (bands at 160 k-points) on 16 vCPUs (AMD EPYC), summing to 62 min.", "BoltzTraP2, band interpolation and Boltzmann transport (78 atoms, 30 bands, 263 irreducible k-points): 4 s on 4 vCPUs (AMD EPYC).", "Together these used 16 vCPU-hours."]}}